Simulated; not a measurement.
{"formula": "CrSbO5", "space_group": "C2/c", "property": "relaxed structure and formation energy", "method": {"name": "r²SCAN+U (U = 1 eV on Cr)", "program": "dft", "known_error": "On oxides and halides with a U in our tests, it missed measured formation enthalpies by 0.03 eV per atom and volumes by 1% on average. Its competing phases and elements may have used any of our builds. Put on one zero, their energies agreed within 0.13 meV per atom in nine of ten, but about one magnetic run in fifty ended in another state."}, "notes": ["The values with spin–orbit coupling rest on a further run, with no atom moved and the spins started along c. All the others leave it out.", "The hull is built from a list of measured and predicted phases of these elements, in the same method. Most of those were relaxed by a learned potential and then loosely by DFT, which in a few left the potential's cell as it was.", "The energies of the metals with a U, and of O₂, F₂ and Cl₂, each have a shift that is fitted to measured formation enthalpies.", "A label such as O1 counts that element's sites, in the structure's order.", "The formation energy is relative to Cr's fitted energy, rhombohedral Sb and O₂'s fitted energy.", "Our list of phases has no other structure of this formula, so none was compared.", "Its gap is called direct or indirect in the zone of the magnetic cell, which is twice as large as the crystal's primitive cell and folds its bands.", "r²SCAN+U can choose the wrong magnetic order, or give one to a crystal that really has none."], "caution": "Some of these results are doubtful; see the notes after them.", "values": {"formation_energy_eV_per_atom": -1.591, "energy_above_hull_meV_per_atom": 120, "band_gap_eV": 0.78, "gap_is_direct": false, "least_direct_gap_eV": 0.93, "density_g_per_cm3": 4.35, "volume_Å3_per_atom": 13.83, "magnetic_order": "antiferromagnetic", "kind_of_order_is_decided_in_this_method": true, "net_moment_μB_per_formula_unit": 0.0, "formation_energy_with_spin_orbit_eV_per_atom": -1.585, "band_gap_with_spin_orbit_eV": 0.78, "dimensions_of_bonding": 3, "is_polar": false, "nearest_neighbours_Å": {"Cr–O": 1.69, "Sb–O": 1.93}, "neighbours": {"Cr": "4 O at 1.69 Å [CrO₄ tetrahedron, angles 103 to 113°]", "Sb": "6 O (2 at 1.93, 2 at 2.00 and 2 at 2.02 Å) [SbO₆ octahedron, angles 87 to 93°]", "O1": "2 Sb at 1.93 Å (136° apart)", "O2": "1 Cr at 1.69 Å and 1 Sb at 2.00 Å (Cr–O–Sb 132°)", "O3": "1 Cr at 1.69 Å and 1 Sb at 2.02 Å (Cr–O–Sb 140°)"}, "shortest_distances_of_other_pairs_Å": {"Cr–Sb": 3.38, "Sb–Sb": 3.58}, "lowest_mixture_of_other_formulas": [{"formula": "CrSbO4", "space_group": "I4_1md", "share_of_atoms": 0.857, "formation_energy_eV_per_atom": -1.996, "structure_is_by_analogy": true}, {"formula": "O2", "share_of_atoms": 0.143}], "energy_above_that_mixture_meV_per_atom": 120}, "structure": {"cell": {"a": 6.821, "b": 8.603, "c": 7.157, "beta": 112.81}, "sites": [["Cr", "4e", 0, 0.3328, 0.25], ["Sb", "4a", 0, 0, 0], ["O", "4e", 0, 0.9167, 0.25], ["O", "8f", 0.0971, 0.2103, 0.1213], ["O", "8f", 0.1915, 0.4429, 0.421]], "relaxed_in": "r²SCAN+U (U = 1 eV on Cr)", "before_relaxation": {"source": "a calculated one from the Open Quantum Materials Database", "space_group": "C2/c", "cell": {"a": 6.707, "b": 8.436, "c": 7.064, "beta": 111.77}, "sites": [["Cr", "4e", 0, 0.3382, 0.25], ["Sb", "4a", 0, 0, 0], ["O", "4e", 0, 0.9042, 0.25], ["O", "8f", 0.112, 0.2112, 0.1279], ["O", "8f", 0.1879, 0.4482, 0.4354]]}}, "notes_on_the_results": {"notes": ["DFT reaches this structure both by itself and after a learned potential has taken the relaxation's first steps. No distortion of lower symmetry was looked for, except any that an order of spins or orbitals brings, so the crystal may be unstable against one.", "Through its 4 O, Cr shares corners with 4 Sb. Through its 6 O, Sb shares corners with 4 Cr and 2 Sb (Sb–O–Sb 136°).", "The relaxed crystal is itself among the listed phases, one from OQMD.", "Occupations of the d shells' natural orbitals, out of 1 for each spin, with U = 1 eV on Cr: Cr, majority 0.94, 0.44, 0.42, 0.39 × 2 and minority 0.37, 0.36 × 2, 0.34, 0.24.", "The electrons with a U may settle in several states, and this is the lowest that a search found in this cell.", "In our tests on oxides of tetravalent or pentavalent Cr, so narrow a gap in r²SCAN with a U was typically a quarter of HSE06's. So it may be several times too narrow, though the only one that we could set against measurement was too wide."]}, "run_times": {"relaxation_and_ground_state": ["The learned potential PET-OMat, first guess at the structure, which DFT may not use (14 atoms): 16 s on 4 vCPUs (AMD EPYC).", "r²SCAN+U single point, 10 runs: from 8 s (14 atoms, 96 k-points, light settings) to 24 s (14 atoms, 96 k-points, spin-polarised, light settings) on 4 vCPUs (AMD EPYC), summing to 2.3 min.", "r²SCAN+U single point, 21 runs (spin-polarised): from 7 s (14 atoms, 120 k-points, light settings) to 29 s (28 atoms, 120 k-points) on 16 vCPUs, summing to 4.9 min.", "r²SCAN+U search for the lowest filling of the orbitals, 3 runs (spin-polarised, light settings): from 14 s (28 atoms, 8 k-points) to 42 s (14 atoms, 18 k-points) on 4 vCPUs (AMD EPYC), summing to 97 s.", "r²SCAN+U relaxation, 3 runs (spin-polarised): from 11 s (14 atoms, 48 k-points, 7 steps) to 20 s (28 atoms, 48 k-points, 4 steps) on 16 vCPUs (AMD EPYC), summing to 48 s.", "r²SCAN+U single point with band energies, 3 runs (28 atoms, spin-polarised): from 19 s (45 k-points, bands at 14 k-points) to 49 s (120 k-points, bands at 127 k-points) on 16 vCPUs (AMD EPYC), summing to 91 s.", "r²SCAN+U+SOC single point with band energies (28 atoms, 45 k-points, bands at 14 k-points): 3.1 min on 16 vCPUs (AMD EPYC).", "Together these used 3.0 vCPU-hours."]}}